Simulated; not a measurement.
{"material": "Al0.75Sc0.25N with B on 8.33% of the cation sites, as a (0001) film at +1% biaxial strain", "wanted": "its permittivity, stiffness and piezoelectric constants", "series": ["Wurtzites with 4 B on cation sites, in a cell of 48 formula units, as a film at +1% strain: the host changes", "Al0.75Sc0.25N with 4 B on cation sites, in a cell of 48 formula units, as a film: the strain changes", "Al0.75Sc0.25N with 4 X on cation sites, in a cell of 48 formula units, as a film at +1% strain: the element X changes", "Al0.75Sc0.25N with n B on cation sites, in a cell of 48 formula units, as a film at +1% strain: the number n changes"], "method": "Plane-wave PAW DFT in our DFT code, at 0 K, in a neutral periodic cell of 48 formula units, Al32Sc12B4N48, with a smooth cutoff centred at 570 eV (510 in HSE06). Structures were searched with the learned potential PET-MAD, and relaxed on the forces of r²SCAN+rVV10. The cations are in one fixed quasi-random arrangement. The film is a bulk cell with no surfaces, whose plane is held at this strain from the same composition's stress-free wurtzite phase (positive is tensile). Its height is free. Values in r²SCAN, PBEsol and LDA are each relaxed again in that functional, on its own lattice. Gaps are between the last filled and the first empty level on four k-points that include Γ, after a search for lower electronic states, and HSE06's are on the r²SCAN+rVV10 structures. Optical permittivities and Born charges are by perturbation theory, on k-points that our DFT code refines. The ions' harmonic response, the stiffness and the Berry phases are by finite differences on the k-point (¼, ¼, ¼).", "definitions": "Permittivities are relative and at fixed strain, stiffnesses are at fixed field, and piezoelectric constants are the proper ones. All are those of one domain, with no part from moving walls, hopping defects or a change of phase. Axis 3 is c, from a cation to the anion that it bonds along c, and the tensors are averaged about it. d33f = e33/C33 and e31f = e31 − e33·C13/C33 are a clamped film's, kt² = e33²/(e33² + ε₀·ε33·C33), and the sound speed is the longitudinal one at open circuit. Stiffnesses are the slopes of the stress in the strained state, and C13 is that of σ3. The effective polar frequency is that at which one vibration with all the Born charges' strength would give the ions' part of the permittivity. The shifts are means along axis 3, for a field or a strain along it, and linearity is tested only there. Coordinations are Hoppe's effective ones.", "known_errors": ["Mean errors of r²SCAN+rVV10 against measurements at room temperature, with marks that were set beforehand: undoped wurtzites' stiffness, 5% on 15 values (mark 10%); undoped wurtzites' piezoelectric constants, 17% on 6 values (mark 20%); undoped wurtzites' static permittivity, 8% on 5 values (mark 15%); AlScN's stiffness, 5% on 14 values (mark 10%) and 8% on 6 changes with doping (mark 50%); AlScN's piezoelectric constants e, 10% on 11 values (mark 20%) and 22% on 2 changes with doping (mark 50%); AlScN's piezoelectric constants d, 13% on 7 values (mark 30%); d33 in wurtzite alloys other than AlScN, 57% on 4 values (mark 30%), which misses; their gain in d33, 37% on 6 changes with doping (mark 50%); AlN alloys' coupling, 36% on 7 values (mark 30%) and 65% on 2 changes with doping (mark 50%), which misses; AlN alloys' sound speed, 6% on 5 values (mark 7%) and 20% on 3 changes with doping (mark 50%); AlN alloys' static permittivity, 19% on 8 values (mark 20%); wurtzites' optical permittivity, 12% on 11 values (mark 10%) and 37% on 5 changes with doping (mark 50%), which misses.", "For AlN and its alloys alone, the sizes were off by these amounts: static permittivity −35 to +15% (9 values); constants e −13 to +24% (14 values); constants d −22 to +28% (9 values); coupling −4 to +94% (7 values); stiffness −16 to +14% (19 values); optical permittivity −6 to −3% (3 values).", "Most alloys' measured values are films' or resonators', and laboratories differ by up to about half, so that error may not all be the method's. Strained films, GaN's piezoelectric constants and hosts other than AlN, GaN and ZnO weren't checked against measurements.", "Against denser k-meshes, in three alloys, the semilocal permittivities, stiffnesses and e33 moved by 0.2% at most, and the shears' e by under 2%.", "In 8 polar cells VASP, along our DFT code's patterns of shifts, differed on average by 12.6% in the ions' part of ε33, 1.2% in e33 and 0.3% in C33.", "In 12 nitride alloys, the standard deviation between two or three quasi-random arrangements was 0 to 8% in e33, 1 to 12% in d33f and 0 to 5% in ε33."], "phases": {"wurtzite": {"static_permittivity_33": {"r²SCAN+rVV10": 12.71, "r²SCAN": 12.71, "PBEsol": 13.7, "LDA": 13.5}, "static_permittivity_11": {"r²SCAN+rVV10": 9.79, "r²SCAN": 9.81, "PBEsol": 10.45, "LDA": 10.27}, "optical_permittivity_33": {"r²SCAN+rVV10": 5.1, "r²SCAN": 5.08, "PBEsol": 5.6, "LDA": 5.54}, "optical_permittivity_11": {"r²SCAN+rVV10": 4.91, "r²SCAN": 4.88, "PBEsol": 5.35, "LDA": 5.31}, "e33_C_per_m2": {"r²SCAN+rVV10": 2.55, "r²SCAN": 2.44, "PBEsol": 2.71, "LDA": 2.87}, "e31_C_per_m2": {"r²SCAN+rVV10": -0.56, "r²SCAN": -0.54, "PBEsol": -0.57, "LDA": -0.6}, "e15_C_per_m2": {"r²SCAN+rVV10": -0.18, "r²SCAN": -0.17, "PBEsol": -0.2, "LDA": -0.2}, "d33f_pm_per_V": {"r²SCAN+rVV10": 11.54, "r²SCAN": 10.9, "PBEsol": 13.88, "LDA": 14.5}, "e31f_C_per_m2": {"r²SCAN+rVV10": -1.96, "r²SCAN": -1.83, "PBEsol": -2.2, "LDA": -2.4}, "thickness_coupling_kt2_percent": {"r²SCAN+rVV10": 20.7, "r²SCAN": 19.1, "PBEsol": 23.7, "LDA": 25.9}, "C33_GPa": {"r²SCAN+rVV10": 221, "r²SCAN": 224, "PBEsol": 195, "LDA": 198}, "C11_GPa": {"r²SCAN+rVV10": 293, "r²SCAN": 292, "PBEsol": 275, "LDA": 289}, "C12_GPa": {"r²SCAN+rVV10": 132, "r²SCAN": 129, "PBEsol": 129, "LDA": 137}, "C13_GPa": {"r²SCAN+rVV10": 121, "r²SCAN": 119, "PBEsol": 117, "LDA": 124}, "C44_GPa": {"r²SCAN+rVV10": 107, "r²SCAN": 107, "PBEsol": 100, "LDA": 104}, "sound_speed_along_c_km_per_s": {"r²SCAN+rVV10": 9.19, "r²SCAN": 9.2, "PBEsol": 8.82, "LDA": 8.9}, "gap_eV": {"r²SCAN+rVV10": 2.44, "r²SCAN": 2.47, "PBEsol": 2.08, "LDA": 2.03, "HSE06": 3.28}, "lattice_constants_A": {"r²SCAN+rVV10": [3.238, 4.905], "r²SCAN": [3.242, 4.919], "PBEsol": [3.243, 4.894], "LDA": [3.218, 4.844]}, "what_explains_them_in_r²SCAN+rVV10": {"c_over_a": 1.515, "mean_u": 0.3899, "least_and_most_buckling_of_a_column_A": [0.28, 0.87], "volume_per_cation_site_A3": 22.27, "density_g_per_cm3": 3.291, "by_element": {"Al": {"coordination": 3.9, "bond_A": 1.904, "bader_charge_e": 2.49, "born_charge_11_33_e": [2.62, 2.78], "shift_against_N_pm_per_MV_per_cm": 0.27, "shift_against_N_pm_per_percent_of_strain": 1.08}, "B": {"coordination": 2.9, "bond_A": 1.509, "bader_charge_e": 2.25, "born_charge_11_33_e": [2.17, 2.65], "shift_against_N_pm_per_MV_per_cm": 0.15, "shift_against_N_pm_per_percent_of_strain": 0.73}, "Sc": {"coordination": 4.0, "bond_A": 2.083, "bader_charge_e": 1.89, "born_charge_11_33_e": [3.03, 3.28], "shift_against_N_pm_per_MV_per_cm": 0.48, "shift_against_N_pm_per_percent_of_strain": 2.57}, "N": {"coordination": 3.2, "bond_A": 1.839, "bader_charge_e": -2.32, "born_charge_11_33_e": [-2.69, -2.89]}}, "mean_stress_in_the_plane_GPa": 3.1, "effective_polar_frequency_11_33_per_cm": [598, 515], "ions'_part_of_the_permittivity_33": {"linear": 7.61, "between fields of ±1 MV/cm": 7.6}, "with_the_ions_clamped": {"e33_C_per_m2": -0.47, "C33_GPa": 400}, "ions'_part_of_e33_C_per_m2": {"linear": 3.02, "between strains of ±0.5%": 3.02}}}}, "changes": {"from": "Al0.75Sc0.25N with B on 8.33% of the cation sites, as a (0001) film at 0% biaxial strain", "the wurtzite phase's static permittivity along c": {"r²SCAN+rVV10": 0.57, "r²SCAN": 0.55, "PBEsol": 0.68, "LDA": 0.69, "methods_agree_on_the_sign": "yes"}, "the wurtzite phase's e33, in C/m²": {"r²SCAN+rVV10": 0.31, "r²SCAN": 0.29, "PBEsol": 0.33, "LDA": 0.34, "methods_agree_on_the_sign": "yes"}, "the wurtzite phase's d33 with its plane clamped, in pm/V": {"r²SCAN+rVV10": 2.36, "r²SCAN": 2.21, "PBEsol": 3.06, "LDA": 3.2, "methods_agree_on_the_sign": "yes"}, "the wurtzite phase's thickness coupling kt², in %": {"r²SCAN+rVV10": 4.6, "r²SCAN": 4.3, "PBEsol": 5.4, "LDA": 5.8, "methods_agree_on_the_sign": "yes"}, "the wurtzite phase's C33, in GPa": {"r²SCAN+rVV10": -23, "r²SCAN": -24, "PBEsol": -25, "LDA": -26, "methods_agree_on_the_sign": "yes"}}, "r²SCAN+rVV10_structure_of_the_wurtzite_phase": {"cell_A": [[9.714, 0.0, 0.0], [0.0, 11.217, 0.0], [0.0, 0.0, 9.81]], "fractional_positions": {"Al": "0.9998 0.9981 0.0016; 0.1689 0.2466 0.9990; 0.0022 0.1661 0.2498; 0.1582 0.4077 0.2444; 0.9932 0.0050 0.5050; 0.1556 0.2604 0.5049; 0.0038 0.1741 0.7533; 0.0078 0.4863 0.9770; 0.1540 0.9208 0.2607; 0.9827 0.4969 0.4957; 0.1506 0.7523 0.5030; 0.9756 0.6523 0.7448; 0.1562 0.9145 0.7489; 0.3331 0.1717 0.2609; 0.5009 0.4088 0.2511; 0.5145 0.2508 0.4978; 0.3304 0.4973 0.0059; 0.4903 0.7492 0.0013; 0.5054 0.9197 0.2595; 0.5061 0.7503 0.5082; 0.5032 0.9151 0.7480; 0.8490 0.2452 0.9918; 0.6749 0.1609 0.2543; 0.6744 0.0001 0.5073; 0.8372 0.2583 0.4972; 0.6875 0.1721 0.7448; 0.8383 0.7374 0.0054; 0.8386 0.9214 0.2558; 0.6707 0.5038 0.5005; 0.8253 0.7525 0.5003; 0.6650 0.6690 0.7563; 0.8402 0.9131 0.7505", "B": "0.2043 0.3893 0.7693; 0.9943 0.7148 0.2772; 0.8865 0.3942 0.7594; 0.6123 0.5299 0.0226", "Sc": "0.1405 0.7437 0.9996; 0.3309 0.9996 0.0014; 0.5149 0.2604 0.9974; 0.3315 0.9965 0.4864; 0.3382 0.1674 0.7323; 0.5096 0.4211 0.7457; 0.3190 0.6675 0.2487; 0.3240 0.4891 0.4888; 0.3228 0.6608 0.7390; 0.6752 0.9958 0.9881; 0.8350 0.4188 0.2222; 0.6677 0.6735 0.2372", "N": "0.9989 0.0034 0.1962; 0.1696 0.2430 0.1934; 0.0005 0.1681 0.4457; 0.1397 0.4136 0.4344; 0.9984 0.0080 0.6969; 0.1585 0.2732 0.7016; 0.0095 0.1591 0.9446; 0.1834 0.4063 0.9223; 0.0159 0.4826 0.1632; 0.1297 0.7553 0.2191; 0.9894 0.6729 0.4263; 0.1453 0.9138 0.4509; 0.9590 0.4931 0.6854; 0.1370 0.7487 0.6972; 0.9777 0.6469 0.9327; 0.1549 0.9179 0.9416; 0.3303 0.0008 0.2275; 0.5055 0.2420 0.2088; 0.3313 0.1861 0.4603; 0.5157 0.4118 0.4419; 0.3297 0.9840 0.7013; 0.5246 0.2425 0.6905; 0.3352 0.1753 0.9440; 0.5106 0.4499 0.9574; 0.3309 0.4819 0.2037; 0.4889 0.7651 0.1926; 0.3276 0.6777 0.4679; 0.5186 0.9119 0.4513; 0.3010 0.4727 0.7009; 0.5078 0.7552 0.7006; 0.3282 0.6611 0.9630; 0.5002 0.9046 0.9395; 0.6702 0.9963 0.2028; 0.8362 0.2354 0.1860; 0.6769 0.1637 0.4486; 0.8248 0.4181 0.4333; 0.6754 0.0013 0.7043; 0.8492 0.2656 0.6906; 0.6874 0.1724 0.9349; 0.8718 0.3915 0.9070; 0.6441 0.5000 0.1652; 0.8639 0.7540 0.2035; 0.6649 0.6692 0.4430; 0.8344 0.9183 0.4492; 0.6497 0.5245 0.6813; 0.8257 0.7521 0.6935; 0.6574 0.6550 0.9671; 0.8500 0.8988 0.9443"}}, "run_times": ["one phase's search with PET-MAD, and its r²SCAN+rVV10 relaxations in our DFT code, 2 runs (96 atoms): 271 to 345 s each on 8 vCPUs (AMD EPYC).", "one phase's r²SCAN+rVV10 relaxations in our DFT code as a clamped film, with starts and steps from PET-MAD (96 atoms): 268 s on 8 vCPUs (Intel Xeon).", "r²SCAN+rVV10 relaxations and responses to fields and strains, for 1 phase, in our DFT code (96 atoms): 3,595 s on 8 vCPUs (Intel Xeon).", "the phases relaxed again in r²SCAN, in our DFT code, with steps from PET-MAD (96 atoms): 64 s on 8 vCPUs (AMD EPYC).", "r²SCAN relaxations and responses to fields and strains, for 1 phase, in our DFT code (96 atoms): 446 s on 16 vCPUs (AMD EPYC).", "the phases relaxed again in PBEsol, in our DFT code, with steps from PET-MAD (96 atoms): 171 s on 8 vCPUs (Intel Xeon).", "PBEsol relaxations and responses to fields and strains, for 1 phase, in our DFT code (96 atoms): 1,285 s on 16 vCPUs (Intel Xeon).", "the phases relaxed again in LDA, in our DFT code, with steps from PET-MAD (96 atoms): 108 s on 8 vCPUs (Intel Xeon).", "LDA relaxations and responses to fields and strains, for 1 phase, in our DFT code (96 atoms): 614 s on 16 vCPUs (AMD EPYC).", "HSE06 single points in our DFT code, with a search for lower electronic states (96 atoms): 158 s on 16 vCPUs (Intel Xeon)."]}